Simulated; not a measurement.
{"formula": "TlBi2", "space_group": "P6/mmm", "property": "electron–phonon coupling and superconductivity", "method": {"name": "Harmonic phonons and their coupling to the electrons by linear response in PBEsol, with spin–orbit coupling, and then the isotropic Eliashberg equations, with an assumed μ* of 0.13, the conventional value (arXiv:cond-mat/9604124), which we take at the phonons' root mean square energy", "program": "dft", "known_error": "In our tests on 11 heavy superconductors it gave 0.4 to 3.4 times the measured transition temperatures, and typically 0.8 times."}, "notes": ["The mesh of phonons stands for a supercell 11 Å wide. The electrons' smearing of 0.4 eV, with which the phonons were calculated, can hide a weak charge-density wave. For the sums over the Fermi surface, the phonons and their coupling were interpolated onto a much denser mesh.", "Our own script gets the gap at 0 K, which is Δ and not 2Δ, from the isotropic transition by Mitrović's fit, the coherence length from that gap, and the penetration depth from λ and the plasma energy, as means over directions for a crystal without defects.", "It's in PBEsol since we don't run r²SCAN's linear response with spin–orbit coupling."], "caution": "Some of these results are doubtful; see the notes after them.", "structure": {"cell": {"a": 5.666, "c": 3.369}, "sites": [["Tl", "1a", 0, 0, 0], ["Bi", "2d", "1/3", "2/3", 0.5]], "relaxed_in": "r²SCAN+rVV10", "starting_structure": "a calculated one from the Materials Project"}, "values": {"electron_phonon_coupling_lambda": 1.56, "lambda_by_the_element_that_moves": {"Tl": 0.44, "Bi": 1.11}, "three_lowest_branches_share_of_lambda_percent": 54, "most_strongly_coupled_share_of_the_zone_that_gives_half_of_lambda_percent": 41, "superconducting_temperature_K": 5.5, "superconducting_temperature_at_other_mu_star_K": {"0.10": 6.2, "0.16": 4.8}, "superconducting_temperature_anisotropic_K": 5.6, "superconducting_temperature_by_mcmillans_formula_K": 5.1, "superconducting_temperature_by_allen_and_dynes_formula_K": 5.7, "superconducting_gap_meV": 1.0, "gap_spread_percent": 29, "london_penetration_depth_nm": 50, "coherence_length_nm": 76, "sommerfeld_coefficient_with_phonon_enhancement_mJ_per_K2_per_mol_of_formula_units": 9.2, "states_of_both_spins_at_fermi_level_per_eV_per_atom": 0.51, "plasma_energy_eV": 6.3, "root_mean_square_fermi_speed_1e6_m_per_s": 0.96, "coupling_weighted_logarithmic_mean_phonon_energy_meV": 4.1, "coupling_weighted_root_mean_square_phonon_energy_meV": 5.3, "lambda_times_mean_square_phonon_energy_meV2": 43, "phonon_energy_below_which_half_of_lambda_lies_meV": 4.0, "highest_phonon_energy_meV": 10}, "measured": ["The measured electron–phonon coupling is 1.63 (quoted by Yang et al., arXiv:2204.04863, 2022).", "The measured superconducting critical temperature is 6.2 K, by resistivity, magnetisation and heat capacity, on a polycrystal (Yang et al., arXiv:2204.04863, 2022).", "The measured Sommerfeld coefficient is 8.63 mJ/K² per mole of formula units, below 4 K, by relaxation calorimetry, on a polycrystal (Yang et al., arXiv:2204.04863, 2022).", "The coupling isn't measured directly. It is fitted to a tunnelling spectrum, or worked out from the critical temperature with an assumed Coulomb repulsion.", "A measured coefficient includes the enhancement of the electrons' mass by phonons and by spin fluctuations.", "Measured: Sommerfeld coefficient 2.88 mJ/(K² mol of atoms) (below 4 K, by relaxation calorimetry, on a polycrystal).", "Measured: electron–phonon coupling constant 1.6.", "Measured: electron–phonon coupling constant 1.63 (tunnelling, quoted from Dynes).", "Measured: superconducting temperature 6.4 K."], "ground_state": {"method": "r²SCAN+rVV10", "program": "dft", "energy_above_hull_meV_per_atom": 18, "magnetic_order": "none"}, "notes_on_the_results": {"notes": ["A separate calculation in r²SCAN, without spin–orbit coupling, found an imaginary harmonic phonon, of 2.3i meV. So the crystal may distort, or its softest phonons may depend much on the method or the meshes, and these values may be well off.", "The values aren't for the structure given, but for the one to which it relaxes again in PBEsol without dispersion forces or spin–orbit coupling, where its volume is 2.2% smaller.", "The anisotropic transition temperature is from equations that let the gap vary over the Fermi surface, and follow the density of states away from the Fermi level. At a quarter of that temperature, the middle 90% of the states at the Fermi level have gaps of 0.90 to 1.21 meV, a spread of 29% of their mean.", "With an eighth of the points on the mesh for the Fermi surface, λ comes out within 1%, and the transition within 0.1 K. The full mesh's density of states is within 3% of the converged one. The phonons' own mesh wasn't refined. Correcting the interpolated phonons on a finer mesh of k-points moves λ by an estimated 16%, so it is rougher than usual.", "Its λ is over 1.3, and one so large is often overstated. In our test, three compounds with one got about two to three times the λ that measurements give."]}, "run_times": {"this_property": ["PBEsol single point (3 atoms, 112 k-points): 2 s on 4 vCPUs (AMD EPYC 9R45).", "PBEsol relaxation, 2 runs (3 atoms): 5 s (539 k-points, 6 steps) and 11 s (2,880 k-points, 5 steps) on 4 vCPUs (AMD EPYC 9R45).", "PBEsol+SOC DFPT electron–phonon coupling with its ground state, Boltzmann resistivity and Eliashberg equations (3 atoms, 432 k-points, 16-point q-mesh, 8,192-point fine k- and q-mesh): 7.4 min on 60 vCPUs (AMD EPYC).", "Together these used 7.4 vCPU-hours."]}}